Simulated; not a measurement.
{"formula": "LaIrZn2Al", "space_group": "Imm2", "property": "Bader charges", "method": {"name": "r²SCAN, with Bader's analysis of the density", "program": "our DFT code", "known_error": "In our tests on over 100 crystals, our DFT code's and VASP's mean charges of an element differed by 0.01 e in the median, and by about 0.3 e at most, in perchlorates, where our DFT code's match a calculation with all the electrons."}, "notes": ["Sites are numbered by element in the order of the structure's list, and are given only where an element's atoms differ by 0.05 e or more.", "A Bader charge is not an oxidation state: in a salt it's usually smaller, and in an alloy it also counts how the atoms share the space.", "Our own script averages the atoms' charges, and gives any maximum of the density on a bond between two like atoms of a non-metal or metalloid to those atoms.", "Electrons between the atoms, as in an electride, count as an atom's unless the density has a maximum there.", "The values leave out spin–orbit coupling."], "structure": {"cell": {"a": 4.041, "b": 4.282, "c": 11.15}, "sites": [["La", "2a", 0, 0, 0], ["Ir", "2a", 0, 0, 0.3876], ["Zn", "2a", 0, 0, 0.6155], ["Zn", "2b", 0, 0.5, 0.2574], ["Al", "2b", 0, 0.5, 0.7577]], "relaxed_in": "r²SCAN", "starting_structure": "a calculated one from the Alexandria database"}, "values": {"mean_charges_e": {"La": 1.56, "Ir": -2.22, "Zn": -0.33, "Al": 1.32}, "charges_of_unlike_sites_e": {"Zn1": -0.66, "Zn2": 0.01}, "mean_basin_volumes_Å3": {"La": 21.6, "Ir": 28.8, "Zn": 17.6, "Al": 10.9}}, "ground_state": {"method": "r²SCAN", "program": "our DFT code", "energy_above_hull_meV_per_atom": 106, "magnetic_order": "none"}, "run_times": {"this_property": ["Our DFT code, r²SCAN single point with Bader charges (5 atoms, 864 k-points): 44 s on 4 vCPUs (Intel Xeon)."]}}